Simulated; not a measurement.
{"formula": "InGaO3", "space_group": "P6_3/mmc", "property": "relaxed structure and ground state", "method": {"name": "PBE", "program": "dft", "in_general": "The crystal is relaxed with density functional theory in a plane-wave PAW code, using PBE, a GGA functional, with spin. DFT starts from a learned potential's guess (PET-MAD or PET-OMat) where that lies near the starting structure, and from the starting structure too where the guess goes far. A few collinear magnetic orders are tried wherever a moment survives, and the relaxation keeps the starting symmetry unless such an order lowers it. All this is at 0 K, for perfectly ordered crystals, without zero-point energy, spin–orbit coupling, a Hubbard U or long-range dispersion forces."}, "structure": {"cell": {"a": 3.365, "c": 12.209}, "sites": [["In", "2a", 0, 0, 0], ["Ga", "2c", "1/3", "2/3", 0.25], ["O", "2b", 0, 0, 0.25], ["O", "4f", "1/3", "2/3", 0.0872]], "relaxed_in": "PBE", "starting_structure": "a measured one from the Crystallography Open Database", "before_relaxation": {"space_group": "P6_3/mmc", "cell": {"a": 3.31, "c": 12.039}, "sites": [["In", "2a", 0, 0, 0], ["Ga", "2c", "1/3", "2/3", 0.25], ["O", "2b", 0, 0, 0.25], ["O", "4f", "1/3", "2/3", 0.0861]]}}, "values": {"volume_Å3_per_atom": 11.97, "density_g_per_cm3": 6.45, "formation_energy_eV_per_atom": -1.687, "band_gap_eV": 1.34, "least_direct_gap_eV": 1.56, "magnetic_order": "none"}, "measured": ["Measured at an unlisted temperature: a = 3.310 Å and c = 12.039 Å (Shannon and Prewitt, Journal of Inorganic and Nuclear Chemistry 30, 1389, 1968; COD 4031807). The relaxed volume is 4.8% larger. In the measured cell, the relaxed fractional coordinates put every atom within 0.02 Å of its measured place."], "notes_on_the_results": {"notes": ["Relaxed InGaO₃: space group P6_3/mmc, 10 atoms in the primitive cell, 11.97 Å³ per atom, 6.45 g/cm³", "Neighbours: In has 6 O at 2.22 Å [InO₆ octahedron, angles 81 to 99°]. Ga has 5 O (3 at 1.94 and 2 at 1.99 Å) [GaO₅ trigonal bipyramid]. O1 has 3 Ga at 1.94 Å. O2 has 1 Ga at 1.99 Å and 3 In at 2.22 Å. The shortest In–In distance is 3.36 Å, Ga–Ga 3.36 Å and In–Ga 3.62 Å.", "Formation energy: −1.687 eV per atom, from tetragonal In (space group I4/mmm), α-Ga (space group Cmce) and O₂ molecules.", "Magnetism: no moments survive from a start with parallel spins.", "Band gap (PBE): 1.34 eV, indirect, from a point near k = (0.25, 0, 0) to Γ. The least direct gap is 1.56 eV, at Γ. Here k is in the reciprocal axes of the conventional cell."]}, "run_times": {"this_calculation": ["PBE single point, 2 runs (10 atoms): 4 s (363 k-points) and 5 s (98 k-points, spin-polarised) on 4 vCPUs (AMD EPYC).", "PBE relaxation (10 atoms, 98 k-points, 6 steps): 6 s on 4 vCPUs (AMD EPYC).", "PBE single point with band energies, 2 runs (10 atoms, 98 k-points): 4 s (bands at 13 k-points) and 5 s (bands at 58 k-points) on 4 vCPUs (AMD EPYC).", "Together these used 96 vCPU-seconds."]}}